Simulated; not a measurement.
{"reaction": "WF6(PMe3) → WF6 + PMe3", "what": "Loss of PMe3 from hexafluoro(trimethylphosphine)tungsten as a neutral molecule, in the gas", "ligands": {"PMe3": "trimethylphosphine"}, "about": "Each species is calculated as one uncharged molecule in vacuum, in its lowest form found, whatever its form in a real solid, liquid or vapour. Molecules are chosen to fill series, and some have never been made.", "series": ["Loss of L from WF6L as a neutral molecule, in the gas"], "method": {"program": "The DFT code, in Gaussian basis sets, with all electrons and scalar relativity (X2C).", "structures": "Shapes, conformers and spins were searched with the learned potential OrbMol-v2. The lowest few of each spin were then relaxed in PBE0-D3(BJ), which also gave the harmonic vibrations. That used x2c-TZVPPall on C and H, and the energies' basis on other atoms.", "energies": "Single points on those structures, each with a search for lower electronic states, in x2c-TZVPPall (quadruple zeta from K on) with added diffuse functions, and with no counterpoise correction. Open shells are unrestricted, and so is a singlet where that lowers it. Each species has the spin that is lowest in ωB97M-V, which is the main method. ωB97M(2) is a double hybrid.", "CCSD(T)": "On restricted Hartree–Fock orbitals, in x2c-TZVPPall, plus MP2's change on going to x2c-QZVPPall with added diffuse functions. Hf to Hg instead have cc-pwCVTZ-PP and cc-pwCVQZ-PP, with core potentials. The valence is correlated, with any shells just under it, and the rest is frozen. It isn't extrapolated to a complete basis.", "thermal_terms": "An ideal gas at 1 bar, of rigid rotors with PBE0-D3(BJ)'s unscaled harmonic vibrations. The entropy of modes under about 100 cm⁻¹ is damped by Grimme's formula. Only one conformer counts, so entropies and free energies of floppy molecules are rough. All the methods share these terms, and the spin–orbit shift.", "charges_and_bond_orders": "Intrinsic charges and spin populations come from the DFT code's own form of intrinsic atomic orbitals, and bond orders are Wiberg–Mayer indices in similar orbitals.", "spin_orbit_coupling": "Its shift is that of self-consistent two-component PBE0, in a triple-zeta basis with spin–orbit core potentials on heavy atoms. A light degenerate radical has its first-order lowering instead, and a free F, Cl or Br atom has its hydride's shift plus that lowering (an atom's from the DFT code's built-in PBE atom)."}, "check_against_measurements": "On 25 measured binding enthalpies of neutral ligands (mostly CO on transition metals, and amines and ethers on group 13), ωB97M-V is off by a mean of 13 kJ/mol (12%), and misses the marks that were set beforehand. Its changes between like molecules are 52% off, and 23 of the 27 clear ones have the right sign. The other methods' mean errors are PBE0-D3(BJ) 14% (a miss), r²SCAN-D4 17% (a miss), ωB97M(2) 27% (a miss), CCSD(T) 9.9% on 18. CCSD(T)'s leaves out 2 cases with a free Cu atom or opposed spins, withheld by a rule made after this check showed that such values can be far off.", "check_of_the_search": "Of 139 random reactions that were searched again, with 2.5 times the effort and other random starts, 0 of 263 species and 2 of 32 saddles came out over 4 kJ/mol lower. The largest fall in a barrier was 41 kJ/mol (13%). The reaction enthalpies moved by a mean of 0.1 kJ/mol (0.04%). That leaves out 1 whose repeat hadn't ended.", "products_less_reactants": {"enthalpy_at_298_K_kJ_per_mol": {"ωB97M-V": 60.7, "PBE0-D3(BJ)": 65.8, "r²SCAN-D4": 64.7, "ωB97M(2)": 60.7, "CCSD(T)": 51.1}, "agreement": "The 5 values agree on its sign. They span 15 kJ/mol, or 24% of ωB97M-V's.", "its_parts_kJ_per_mol": {"ωB97M-V electronic energy": 67.7, "spin–orbit shift": 0.5, "PBE0-D3(BJ) zero-point energy": -7.9, "heating to 298 K": 0.5}, "PBE0-D3(BJ)_entropy_at_298_K_J_per_mol_K": 150, "ωB97M-V_Gibbs_energy_at_1_bar_kJ_per_mol": {"298 K": 16, "500 K": -16, "700 K": -47}, "D3(BJ)_dispersion's_part_of_PBE0's_value_kJ_per_mol": 19.2}, "the_broken_bond_in_PBE0-D3(BJ)": {"ligand": "PMe3", "distances_Å": {"W–P": 2.615}, "bond_order": 0.58, "relaxed_force_constant_N_per_m": 124, "ligand's_intrinsic_charge_e": 0.5, "ligand's_Bader_charge_e": 0.43, "electronic_energy_to_part_the_unrelaxed_fragments_kJ_per_mol": 207, "their_relaxation_afterwards_kJ_per_mol": {"the rest": -115, "the ligand": -20}}, "ceilings_on_the_rate": {"method": "A rough ceiling, as no path was searched: the equilibrium constant, times the rate at which the two products would rejoin if every collision of hard spheres 5 Å across did so, and at most kT/h. A barrier to rejoining, a change of spin or the need to line up makes the real rate lower, perhaps by powers of ten. It's the forward rate alone, in the high-pressure limit, so a small molecule at a reactor's pressure can be far slower, and a surface far faster. The rates aren't checked against measurements, and an error of 10 kJ/mol changes one 8-fold at 300 °C. The methods share their entropies, whose error can be tenfold too, and isn't in the spread.", "200 °C": {"log10_of_the_rate_per_s": {"ωB97M-V": 11.0, "PBE0-D3(BJ)": 10.4, "r²SCAN-D4": 10.5, "ωB97M(2)": 11.0, "CCSD(T)": 12.0}, "spread_across_methods_in_powers_of_ten": 1.6, "in_ωB97M-V": {"set_by": "the products' parting", "ΔH_kJ_per_mol": 58, "log10_of_the_prefactor_of_exp(−ΔH/RT)_per_s": 17.4}}, "300 °C": {"log10_of_the_rate_per_s": {"ωB97M-V": 12.1, "PBE0-D3(BJ)": 11.7, "r²SCAN-D4": 11.8, "ωB97M(2)": 12.1, "CCSD(T)": 13.0}, "spread_across_methods_in_powers_of_ten": 1.3, "in_ωB97M-V": {"set_by": "the products' parting", "ΔH_kJ_per_mol": 57, "log10_of_the_prefactor_of_exp(−ΔH/RT)_per_s": 17.3}}, "400 °C": {"log10_of_the_rate_per_s": {"ωB97M-V": 12.9, "PBE0-D3(BJ)": 12.5, "r²SCAN-D4": 12.6, "ωB97M(2)": 12.9, "CCSD(T)": 13.1}, "spread_across_methods_in_powers_of_ten": 0.6, "at the cap that kT/h sets": ["CCSD(T)"], "in_ωB97M-V": {"set_by": "the products' parting", "ΔH_kJ_per_mol": 55, "log10_of_the_prefactor_of_exp(−ΔH/RT)_per_s": 17.2}}}, "species": [{"species": "WF6(PMe3)", "name": "hexafluoro(trimethylphosphine)tungsten", "formula": "C3H9F6PW", "spin": "singlet", "starts_relaxed": {"by the learned potential": 40, "by DFT, until clearly higher": 4}, "in_PBE0-D3(BJ)": {"bonds_to_the_centre": [{"ligand": "F", "count": 3, "distances_Å": {"W–F": 1.877}, "bond_order": 0.72, "relaxed_force_constant_N_per_m": 324, "ligand's_intrinsic_charge_e": -0.48}, {"ligand": "F", "count": 2, "distances_Å": {"W–F": 1.858}, "bond_order": 0.75, "relaxed_force_constant_N_per_m": 416, "ligand's_intrinsic_charge_e": -0.45}, {"ligand": "F", "count": 1, "distances_Å": {"W–F": 1.887}, "bond_order": 0.7, "relaxed_force_constant_N_per_m": 304, "ligand's_intrinsic_charge_e": -0.49}, {"ligand": "PMe3", "count": 1, "distances_Å": {"W–P": 2.615}, "bond_order": 0.58, "relaxed_force_constant_N_per_m": 124, "ligand's_intrinsic_charge_e": 0.5}], "angles_degrees": {"F–W–F": [78, 79, 80, 91, 92, 126, 127, 129, 130, 147, 149], "F–W–P": [72, 74, 75, 76, 138, 143]}, "centre's_charge_e": {"intrinsic": 2.31, "Bader": 3.35}, "dipole_moment_D": 7.46, "highest_filled_level_eV": -8.3, "orbital_gap_eV": 5.35, "zero_point_energy_kJ_per_mol": 341.4, "entropy_at_298_K_J_per_mol_K": 518, "strongest_harmonic_infrared_bands_[cm⁻¹,km/mol]": [[636, 166], [646, 147], [668, 204], [705, 125], [979, 110]], "atoms_Å": "W 0.000 0.000 0.000; F 0.607 -1.533 0.897; F -1.211 -0.059 1.430; F -1.619 0.182 -0.892; F -0.143 1.866 -0.085; F 0.218 -1.171 -1.424; F 1.736 0.441 -0.592; C 0.484 0.831 3.614; P 1.379 0.863 2.047; C 1.962 2.555 1.819; C 2.862 -0.139 2.296; H -0.391 1.476 3.541; H 1.124 1.167 4.431; H 0.141 -0.185 3.806; H 2.610 2.852 2.645; H 2.512 2.610 0.880; H 1.108 3.227 1.757; H 2.568 -1.165 2.511; H 3.450 -0.130 1.378; H 3.457 0.257 3.119"}}, {"species": "WF6", "name": "tungsten hexafluoride", "formula": "F6W", "spin": "singlet", "starts_relaxed": {"by the learned potential": 16, "by DFT, until clearly higher": 3}, "in_PBE0-D3(BJ)": {"bonds_to_the_centre": [{"ligand": "F", "count": 6, "distances_Å": {"W–F": 1.831}, "bond_order": 0.82, "relaxed_force_constant_N_per_m": 517, "ligand's_intrinsic_charge_e": -0.41}], "angles_degrees": {"F–W–F": [90, 180]}, "centre's_charge_e": {"intrinsic": 2.49, "Bader": 3.57}, "dipole_moment_D": 0.0, "highest_filled_level_eV": -12.77, "orbital_gap_eV": 8.29, "zero_point_energy_kJ_per_mol": 38.1, "entropy_at_298_K_J_per_mol_K": 353, "strongest_harmonic_infrared_bands_[cm⁻¹,km/mol]": [[246, 103], [716, 837]], "atoms_Å": "W 0.000 0.000 0.000; F -1.248 -1.282 -0.390; F 1.213 -0.853 -1.074; F 1.245 1.285 0.390; F -1.214 0.851 1.075; F 0.573 -0.989 1.431; F -0.570 0.990 -1.431"}}, {"species": "PMe3", "name": "trimethylphosphine", "formula": "C3H9P", "smiles": "CP(C)C", "spin": "singlet"}], "run_times": ["search over shapes, conformers and spins, with the learned potential OrbMol-v2, 3 runs (7 to 20 atoms): 17 to 210 s each on 4 vCPUs (AMD EPYC).", "PBE0-D3(BJ) relaxations and vibrations, in the DFT code (20 atoms): 467 s on 16 vCPUs (AMD EPYC).", "single points in four functionals, with PBE0's charges and bond orders, in the DFT code (20 atoms): 123 s on 16 vCPUs (AMD EPYC).", "PBE0-D3(BJ) relaxations and vibrations, in the DFT code, 2 runs (7 to 13 atoms): 23 to 402 s each on 4 vCPUs (AMD EPYC).", "single points in four functionals, with PBE0's charges and bond orders, in the DFT code, 2 runs (7 to 13 atoms): 54 to 56 s each on 4 vCPUs (AMD EPYC).", "PBE0 single points without and with spin–orbit coupling, in the DFT code (20 atoms): 27 s on 8 vCPUs (AMD EPYC).", "CCSD(T) in a triple-zeta basis, and MP2 in a quadruple-zeta one, in the DFT code (20 atoms): 38 s on one H200.", "PBE0 single points without and with spin–orbit coupling, in the DFT code, 2 runs (7 to 13 atoms): 5 to 6 s each on 4 vCPUs (AMD EPYC).", "CCSD(T) in a triple-zeta basis, and MP2 in a quadruple-zeta one, in the DFT code, 2 runs (7 to 13 atoms): 18 to 54 s each on 16 vCPUs (AMD EPYC).", "PBE0-D3(BJ) single points of the two unrelaxed fragments, in the DFT code (7 atoms): 14 s on 8 vCPUs (AMD EPYC)."]}